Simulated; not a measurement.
{"formula": "Ag2MgF8", "space_group": "P2_1/c", "property": "lattice thermal conductivity", "of": {"temperature_K": 600}, "method": {"name": "the phonons' Boltzmann equation with three-phonon, four-phonon and isotope scattering, and wave-like tunnelling between branches, on forces from r²SCAN", "program": "The DFT code, phono3py 4.13 and FourPhonon 1.3, with our own scripts for the force constants", "known_error": "In our test of r²SCAN near 300 K on 7 crystals with such strongly damped phonons, it was typically a factor of 1.4 from the measured value, and mostly too low."}, "notes": ["The crystal is taken as perfectly ordered, and any mixing of its elements on one kind of site, as in a solid solution, would usually lower the conductivity, and greatly if their masses differ widely.", "The conductivity is a mean over directions, for the perfect lattice as it is at 0 K, whether or not that survives to this temperature.", "The force constants were fitted to the forces in 70 randomly displaced supercells, with Born charges found by perturbation theory with r²SCAN.", "The strongest bonds set the cubic forces' share, which says little of a loosely held atom.", "The carriers' medians are weighted by the heat that each mode carries, and that of the free path needn't be the product of the other two. These medians follow whichever modes still carry the heat, so more scattering can raise them.", "The carriers' speed along a direction is only its part that way, and the figures that name no direction are of the mean.", "Branches are counted from the lowest at each wavevector.", "The phonons' mesh has 405 wavevectors, and a listed mode's share of the heat is that of all its equivalent wavevectors together. The modes nearest Γ also stand for the longer waves that the mesh misses, so their shares, and those of the lowest frequencies, depend on the mesh. The four-phonon rates are sampled at random, so the lifetime and share of a mode that is scattered mostly that way can be far off.", "Tunnelling between branches is in the conductivity, and is left out of the shares of the heat and of the medians.", "An element's sites are numbered in the order in which the structure lists them.", "Wavevectors q are in the reciprocal axes of the conventional cell.", "The remaining notes are on the crystal's structure and ground state.", "In our tests on oxides and fluorides of Cu or Ag that is beyond divalent, the gap in r²SCAN was typically 45 to 65% narrower than HSE06's, which may itself be too wide."], "caution": "Some of these results are doubtful; see the notes after them.", "values": {"conductivity_W_per_m_K": 1.2, "conductivity_by_axis_W_per_m_K": {"a": 1.6, "b": 0.66, "c": 1.4}, "principal_conductivities_W_per_m_K": [0.66, 1.4, 1.7], "isotopically_pure_conductivity_W_per_m_K": 1.2, "conductivity_in_100_nm_grains_W_per_m_K": 1.2, "conductivity_by_axis_within_one_100_nm_grain_W_per_m_K": {"a": 1.4, "b": 0.62, "c": 1.3}, "frequency_below_which_heat_is_carried_in_100_nm_grains_cm-1": {"50%": 48, "90%": 209}, "percent_of_heat_by_the_lowest_three_branches_in_100_nm_grains": 60, "lattice_thermal_diffusivity_mm2_per_s": 0.42, "isochoric_heat_capacity_MJ_per_m3_K": 2.96, "heat_carriers": {"median_free_path_nm": 5.4, "median_speed_km_per_s": 1.9, "median_lifetime_ps": 2.6, "percent_of_heat_capacity_that_carries_half_the_heat": 0.98}, "heat_carriers_along_the_best_direction": {"median_speed_km_per_s": 1.5, "median_lifetime_ps": 2.3, "percent_of_heat_capacity_that_carries_half_the_heat": 0.88}, "heat_carriers_along_the_worst_direction": {"median_speed_km_per_s": 1.2, "median_lifetime_ps": 2.4, "percent_of_heat_capacity_that_carries_half_the_heat": 0.65}, "frequency_below_which_heat_is_carried_cm-1": {"50%": 43, "90%": 191}, "percent_of_heat_by_frequency_cm-1": {"0 to 50": 57, "50 to 100": 25, "100 to 150": 6, "150 to 200": 3, "200 to 250": 3, "250 to 300": 1, "300 to 350": 0, "350 to 400": 0, "over 400": 5}, "percent_of_heat_by_branch": {"1": 20, "2": 27, "3": 17, "4": 7, "5": 3, "6": 2, "7 to 66": 24}, "modes_that_carry_the_most_heat": [{"branch": 2, "at": "q = (1/9, 0, 0)", "equivalent_wavevectors": 2, "frequency_cm-1": 21, "speed_km_per_s": 3.1, "lifetime_ps": 20, "percent_of_heat": 3.3}, {"branch": 2, "at": "q = (0, 0, 1/5)", "equivalent_wavevectors": 2, "frequency_cm-1": 18, "speed_km_per_s": 3.2, "lifetime_ps": 21, "percent_of_heat": 3.2}, {"branch": 2, "at": "q = (1/9, 1/9, 0)", "equivalent_wavevectors": 4, "frequency_cm-1": 24, "speed_km_per_s": 2.8, "lifetime_ps": 9.3, "percent_of_heat": 2.1}, {"branch": 3, "at": "q = (1/9, 1/9, 0)", "equivalent_wavevectors": 4, "frequency_cm-1": 33, "speed_km_per_s": 3.5, "lifetime_ps": 5.0, "percent_of_heat": 1.8}, {"branch": 3, "at": "q = (1/9, 0, 0)", "equivalent_wavevectors": 2, "frequency_cm-1": 29, "speed_km_per_s": 3.8, "lifetime_ps": 6.6, "percent_of_heat": 1.6}, {"branch": 3, "at": "q = (0, 0, 1/5)", "equivalent_wavevectors": 2, "frequency_cm-1": 27, "speed_km_per_s": 4.0, "lifetime_ps": 6.7, "percent_of_heat": 1.6}, {"branch": 2, "at": "q = (1/9, 0, −1/5)", "equivalent_wavevectors": 2, "frequency_cm-1": 16, "speed_km_per_s": 2.0, "lifetime_ps": 24, "percent_of_heat": 1.6}, {"branch": 2, "at": "q = (0, 1/9, 0)", "equivalent_wavevectors": 2, "frequency_cm-1": 15, "speed_km_per_s": 2.0, "lifetime_ps": 21, "percent_of_heat": 1.5}], "heat_capacity_weighted_anharmonic_linewidth_percent_of_frequency": 7.8, "cubic_forces_at_classical_thermal_displacements_percent_of_harmonic": 27, "four_phonon_percent_of_heat_carrying_phonons_scattering": 25, "tunnelling_percent_of_conductivity": 39}, "structure": {"cell": {"a": 5.47, "b": 5.186, "c": 10.903, "beta": 108.99}, "sites": [["Ag", "4e", 0.3609, 0.2227, 0.3263], ["Mg", "2a", 0, 0, 0], ["F", "4e", 0.0601, 0.1381, 0.1795], ["F", "4e", 0.1585, 0.2013, 0.4425], ["F", "4e", 0.3334, 0.6908, 0.5306], ["F", "4e", 0.4389, 0.7305, 0.2871]], "relaxed_in": "r²SCAN", "starting_structure": "a guess, made by putting other elements into another crystal's structure, and relaxing or resizing it with learned potentials"}, "ground_state": {"method": "r²SCAN", "program": "dft", "energy_above_hull_meV_per_atom": 0, "magnetic_order": "none"}, "notes_on_the_results": {"notes": ["The direction of the lowest principal value lies along b.", "The conductivity would be 23% higher without four-phonon scattering, and unchanged in the relaxation-time approximation.", "Our own correction for the longest sound waves, which phono3py's mesh samples poorly, gives 8% of the conductivity.", "The grains' walls are taken to scatter every phonon. The conductivity in grains includes 0.49 W/(m K) of tunnelling, which was calculated again with the walls' scattering added to the modes' widths. The values by axis within one grain include tunnelling.", "Tunnelling isn't calculated again for the mean values without four-phonon scattering and with one isotope of each element, but is held at 0.49 W/(m K).", "By the fitted force constants, the lowest optical mode at Γ is 40 cm⁻¹, with 58% of its kinetic energy on Ag and 42% on F (23% on F4 and 11% on F1); and the lowest mode of the waves that double the cell, at q = (0, 0, 1/2), is 31 cm⁻¹, moving the atoms mostly along b, with 55% of its kinetic energy on Ag and 41% on F (13% on F4 and 10% on F3). Under 40 cm⁻¹ the fit can be off by tens of cm⁻¹, and can hide a weak instability. A mode can be low because its atoms are heavy, so these shares needn't show which atom is held most loosely.", "At 600 K its phonons are strongly damped. Heat then also shifts their frequencies, which is left out, and can change the value by a third or more.", "A separate calculation of its harmonic spectrum, by frozen waves, found no imaginary mode at its own wavevectors."]}, "run_times": {"this_property": ["Drawing of randomly displaced supercells: 2 s on 4 vCPUs (AMD EPYC).", "r²SCAN single point, 74 runs: from 10 s (66 atoms, 8 k-points) to 43 s (110 atoms, 12 k-points) on 16 vCPUs (AMD EPYC), summing to 28 min.", "r²SCAN DFPT permittivity and Born charges with their ground state (22 atoms, 48 k-points, further k-points of its own for the field's response): 38 s on 16 vCPUs (AMD EPYC).", "phono3py and FourPhonon, phonon Boltzmann transport with three-phonon scattering and randomly sampled four-phonon processes, after a fit of force constants to given forces (22 atoms, 405 three-phonon q-points): 8.8 min on 16 vCPUs (AMD EPYC).", "Together these used 10 vCPU-hours."]}}